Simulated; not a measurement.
{"subject": "ZnO with Zr on 2.78% of the Zn sites (1.2×10²¹ cm⁻³)", "series": ["Dopants on 2.78% of the Zn sites of ZnO (1.2×10²¹ cm⁻³)", "Zr on Zn in ZnO"], "host": {"name": "ZnO", "space_group": "P6_3mc", "conventional_vectors_ang": {"a": [3.235, 0.0, 0.0], "b": [-1.618, 2.802, 0.0], "c": [0.0, 0.0, 5.212]}, "about": "Its lattice was relaxed beforehand in our DFT code, with r²SCAN.", "conduction_edge_at": "Γ", "valence_edge_at": "Γ"}, "cell": {"about": "One neutral dopant in a periodic cell with the undoped lattice, so the dopants form an ordered array, all of them substitutional, with no pairs, clusters or compensating defects. It doesn't show whether so much can be dissolved, or how much of it would be active in a real sample. In particular, one neutral dopant can't form a negative DX centre by taking another's electron.", "formula": "Zn35O36Zr", "nearest_dopants_apart_ang": 9.7, "vectors_ang": [[9.706, 0.0, 0.0], [4.853, 8.406, 0.0], [0.0, 0.0, 10.423]]}, "structure": {"method": "r²SCAN in VASP 6.6.1 (our patched build), on a k-mesh of 3×3×3, through Γ, with our own optimiser. PBEsol first relaxed 6 starts with no symmetry in a cell of 72 atoms: the dopant on its site, with its neighbours moved out or in, with a bond broken in either of two ways, and shaken. r²SCAN then relaxed the lowest few there, each with the symmetry that it nearly had, and the best once more with no symmetry and a bond stretched. That search was repeated in a cell of 32 atoms, where free electrons cost more, and its best form, if new, was tried too. A form with less symmetry is taken only if it's lower by about 0.03 eV. In r²SCAN, a dopant whose valence differs from the replaced atom's began with a moment, and unless one is given lost it, or was lower without it. A hybrid's own relaxation, which wasn't run, might trap a carrier that this leaves free.", "known_error": "The search can miss a lower form for a dopant with two or more spare electrons. ", "site": "Zn site, beside 4 O", "point_group": "3m", "keeps_the_site's_symmetry": true, "dopant's_move_ang": 0.08, "bonds_ang": ["O 1.980", "O 1.980", "O 1.980", "O 1.991"], "the_replaced_atom's_bonds_ang": ["O 1.971", "O 1.971", "O 1.971", "O 1.978"], "atoms_near_the_dopant_ang": ["Zr 0.000 0.000 0.000", "O -1.646 -0.950 -0.556", "O 0.000 1.900 -0.556", "O 1.646 -0.950 -0.556", "O 0.000 0.000 1.991", "O 0.000 0.000 -2.991", "Zn -1.681 -0.970 -2.632", "Zn 0.000 1.941 -2.632", "Zn 1.681 -0.970 -2.632", "Zn 1.681 2.866 0.100", "Zn -1.641 -2.889 0.100", "Zn 3.323 0.023 0.100", "Zn 1.641 -2.889 0.100", "Zn -3.323 0.023 0.100", "Zn -1.682 2.866 0.100", "Zn -1.667 -0.962 2.764", "Zn 0.000 1.925 2.764", "Zn 1.667 -0.962 2.764", "O 3.222 1.860 -0.560", "O 0.000 -3.720 -0.560", "O -3.222 1.860 -0.560", "O 1.607 2.790 2.054", "O -1.613 -2.787 2.054", "O 3.220 -0.003 2.054", "O 1.613 -2.787 2.054", "O -3.220 -0.003 2.054", "O -1.607 2.790 2.054"]}, "lattice_strain": {"method": "r²SCAN in VASP 6.6.1 (our patched build): the doped cell's stress, less the undoped cell's and corrected for the plane waves' cutoff and the forces left on its atoms, over the host's stiffness. This is the strain that would free the cell, to first order, averaged over the dopant's orientations. It includes the free carriers' own effect. The bands below are at the undoped lattice, and the gap's further change is the undoped host's under this strain, in r²SCAN.", "known_error": "Against measured lattices, for 17 dopants in Si, Ge, diamond, GaAs, GaSb and two oxides, the median error in the strain over the dopants' density was 0.25 Å³, or 9%, with every sign right, which passed our check. In those oxides, Nb's in SrTiO₃ was 1% too large, and Sn's in In₂O₃ 37% too small. It has no layered host.", "mean_linear_strain_percent": 0.571, "by_axis_percent": {"across c": 0.653, "along c": 0.408}, "linear_strain_over_the_dopants'_density_ang3": 4.86, "gap's_further_change_eV": -0.022}, "bands": {"method": "Each method is a self-consistent run in VASP 6.6.1 (our patched build) on the structure above, with a Gaussian smearing of 0.08 eV and no spin–orbit coupling. Our own script unfolds its orbitals by projecting them on the host's Bloch states. A doped cell's band edge is where most of the weight of the host's edge state has gone, so the dopant's own states may lie in the gap beyond it. Where the dopant splits degenerate states, an edge or valley is the mean of those that fold onto one k-point of the cell. Changes are from the same cell with no dopant, and an edge's own shift is against the mean potential at the cores of the host's atoms beyond the dopant's neighbours. A share on an atom is that of the weight within all the atoms' spheres. Carriers count as free where over half of their orbital (or 35%, if that gives a whole number of them) lies on the host's few states nearest the edge, or nearly all on its nearest dozen, and the edge itself holds some. Two filled orbitals that share one such state evenly count as one. The plane waves reach 430 eV, with the PAW files O_GW, Zn_GW and Zr_sv. The undoped host's Fermi surface for that many carriers comes from fine k-meshes of its primitive cell, in the same method, at 0 K, and gives the rigid bands' values. The unfolded band's shift and slope at one pair of k-points then give the values with the dopant, and those with the same carriers in a uniform background in its place. Those points lie away from the array's Bragg planes, on HSE06's surface for the nearest of 0.5, 1, 2 or 3 carriers in the cell. An ordered array also slows an orbital just by mixing in the host's states that it folds nearby, as a random alloy wouldn't. So the slope is divided by that which the same mixture of up to 14 of the nearest would have in the rigid bands. The Fermi level and the edges keep the array's repulsion between those states, except among nearly level ones, whose mean is taken. The optical mass is ne²/ε₀ωp², with ωp unscreened, so a measured plasma edge lies lower by about √ε∞. It has no enhancement by phonons. None of these functionals has the carriers' dynamical screening, which narrows a real doped crystal's gap, and only the hybrid has part of their exchange. The absorption edge is the lowest vertical transition that the carriers don't block, whether or not it's allowed, with no excitons or band tails. The band that holds no carriers is taken to shift as its edge does. The array folds host states near the conduction edge onto each other, and the dopant's self-consistent potential mixes them. The scattering potential is the root-mean-square matrix element between those that first become nearly level, about 1.05 eV from the edge and 0.60 Å⁻¹ apart, times the cell's volume. Where a second band is nearly level at the same wavevector, the mean includes the element with it too, which may be zero by symmetry. In the Born approximation the rate of scattering between them goes as its square. It isn't a mobility, and says nothing of scattering between other states. It's left out where the dopant mixes them strongly with further levels. Levels are from the doped cell's valence edge, and their ranges are over the k-points that were run. The dopant's own are the states with over a quarter of their weight on it, within the energies that were looked at.", "known_error": "The masses missed our check against measured plasma energies: for 10 pairs of host and dopant, HSE06's median error was 32%, and the meta-GGAs' 19 to 34%. In HSE06, Mo in In₂O₃ got no mass, and counts as a miss. P in Ge was within 1%, Sn in In₂O₃ about 10% too light, C in GaAs 45% too heavy, and Nb in SrTiO₃ 65% too light. Two labs' masses for Al in ZnO themselves differ by a factor of 1.8. The rise of the absorption edge, or of the Fermi level over the valence edge, missed our check: for 10 donors in oxides and GaN, HSE06's was always above the measured one, by a median of 0.24 eV, or 82%, and the meta-GGAs' by 0.23 to 0.29 eV. It had the right order in 39 of the 41 pairs of one lab's samples that differ by over 0.05 eV. The gap's narrowing by carriers missed our check: for Si in β-Ga₂O₃ and Zn in GaAs, HSE06 gave only about 12% of that inferred from measurements, and the meta-GGAs about 5%. In our tests on F in ZnO and Al in Si, a cutoff of 620 eV with finer grids moved the meta-GGAs' change of gap, Fermi level and mass by at most 1%. For Al in 54 atoms of Si, a finer k-mesh moved HSE06's by 3%, 1% and under 1%. The array's shape matters. For 147 dopants in two shapes of cell, scaled to one concentration, r²SCAN's change of gap differed by a median of 0.012 eV (28% of it), and for one in ten by over 0.04 eV, or more than its own size. Between two shapes of cell, for 120 donors and acceptors in r²SCAN, the dopant's effect on the Fermi level differed by a median of 0.006 eV (2% of its depth), and for one in ten by over 0.04 eV (9%). Its effect on the mass differed by under 4% of the mass for nine in ten.", "HSE06, a screened hybrid": {"k_mesh": "2×2×2, shifted off Γ", "spin": "It was run without spin.", "outcome": "Each dopant gives 2 free electrons to the host's conduction band, or 2.4×10²¹ cm⁻³.", "undoped_gap_eV": 2.514, "gap_change_eV": -0.23, "conduction_edge": {"shift_eV": -0.248, "weight_kept_percent": 97, "on_the_dopant_percent": 1.1}, "valence_edge": {"shift_eV": -0.018, "weight_kept_percent": 83, "on_the_dopant_percent": 0.1}, "free_electrons": {"with_the_dopant": {"fermi_level_above_the_conduction_edge_eV": 1.702, "fermi_level_above_the_valence_edge_eV": 3.986, "absorption_edge's_rise_eV": 1.69, "optical_mass_in_electron_masses": 0.523, "unscreened_plasma_energy_eV": 2.49}, "undoped_in_a_uniform_background": {"gap_change_eV": -0.243, "fermi_level_above_the_conduction_edge_eV": 1.751, "absorption_edge's_rise_eV": 1.727, "optical_mass_in_electron_masses": 0.514, "unscreened_plasma_energy_eV": 2.51}, "undoped_with_rigid_bands": {"fermi_level_above_the_conduction_edge_eV": 1.663, "absorption_edge's_rise_eV": 1.881, "optical_mass_in_electron_masses": 0.533, "optical_mass_by_axis": {"across c": 0.54, "along c": 0.52}, "unscreened_plasma_energy_eV": 2.47, "states_at_the_fermi_level_per_eV_cm3": 2.9e+21}}, "band_at_the_fermi_surface": {"slope_over_the_undoped_band's": 1.02, "with_only_the_seven_nearest_put_down_to_the_array": 1.02, "with_the_array's_own_slowing": 1.01, "weight_kept_percent": 96, "on_the_dopant_percent": 1.2, "mostly_in_its_shell": "d", "on_the_replaced_atom_when_undoped_percent": 1.2}, "scattering_potential_for_electrons_eV_ang3": 33.0, "dopant's_own_levels": [{"shell": "d", "lies": "in the conduction band", "mean_eV": 5.52, "range_eV": [5.46, 5.62], "filled_percent": 0, "on_the_dopant_percent": 55}], "energies_looked_at_eV": [-1.2, 5.8]}, "r²SCAN, a meta-GGA": {"k_mesh": "4×4×4, shifted off Γ", "spin": "It was run without spin.", "outcome": "Each dopant gives 2 free electrons to the host's conduction band, or 2.4×10²¹ cm⁻³.", "undoped_gap_eV": 1.232, "gap_change_eV": -0.039, "conduction_edge": {"shift_eV": -0.041, "weight_kept_percent": 97, "on_the_dopant_percent": 1.1}, "valence_edge": {"shift_eV": -0.002, "weight_kept_percent": 83, "on_the_dopant_percent": 0.1}, "free_electrons": {"with_the_dopant": {"fermi_level_above_the_conduction_edge_eV": 1.635, "fermi_level_above_the_valence_edge_eV": 2.828, "absorption_edge's_rise_eV": 1.805, "optical_mass_in_electron_masses": 0.575, "unscreened_plasma_energy_eV": 2.38}, "undoped_in_a_uniform_background": {"gap_change_eV": -0.05, "fermi_level_above_the_conduction_edge_eV": 1.691, "absorption_edge's_rise_eV": 1.85, "optical_mass_in_electron_masses": 0.565, "unscreened_plasma_energy_eV": 2.4}, "undoped_with_rigid_bands": {"fermi_level_above_the_conduction_edge_eV": 1.677, "absorption_edge's_rise_eV": 1.886, "optical_mass_in_electron_masses": 0.565, "optical_mass_by_axis": {"across c": 0.573, "along c": 0.551}, "unscreened_plasma_energy_eV": 2.39, "states_at_the_fermi_level_per_eV_cm3": 3.1e+21}, "rigid_bands'_change_with_spin_orbit_coupling": {"fermi_level's_depth_eV": 0.0, "optical_mass_percent": 0}}, "band_at_the_fermi_surface": {"slope_over_the_undoped_band's": 0.98, "with_only_the_seven_nearest_put_down_to_the_array": 0.98, "with_the_array's_own_slowing": 0.98, "weight_kept_percent": 96, "on_the_dopant_percent": 1.2, "mostly_in_its_shell": "d", "on_the_replaced_atom_when_undoped_percent": 1.2}, "scattering_potential_for_electrons_eV_ang3": 19.0, "dopant's_own_levels": [{"shell": "d", "lies": "in the conduction band", "mean_eV": 4.17, "range_eV": [4.05, 4.24], "filled_percent": 0, "on_the_dopant_percent": 70}], "energies_looked_at_eV": [-1.2, 4.7]}, "TASK, a meta-GGA made for band gaps": {"k_mesh": "4×4×4, shifted off Γ", "spin": "It was run without spin.", "outcome": "Each dopant gives 2 free electrons to the host's conduction band, or 2.4×10²¹ cm⁻³.", "undoped_gap_eV": 2.069, "gap_change_eV": -0.119, "conduction_edge": {"shift_eV": -0.111, "weight_kept_percent": 97, "on_the_dopant_percent": 1.0}, "valence_edge": {"shift_eV": 0.008, "weight_kept_percent": 82, "on_the_dopant_percent": 0.1}, "free_electrons": {"with_the_dopant": {"fermi_level_above_the_conduction_edge_eV": 1.587, "fermi_level_above_the_valence_edge_eV": 3.537, "absorption_edge's_rise_eV": 1.683, "optical_mass_in_electron_masses": 0.551, "unscreened_plasma_energy_eV": 2.43}, "undoped_in_a_uniform_background": {"gap_change_eV": -0.13, "fermi_level_above_the_conduction_edge_eV": 1.641, "absorption_edge's_rise_eV": 1.726, "optical_mass_in_electron_masses": 0.54, "unscreened_plasma_energy_eV": 2.45}, "undoped_with_rigid_bands": {"fermi_level_above_the_conduction_edge_eV": 1.615, "absorption_edge's_rise_eV": 1.83, "optical_mass_in_electron_masses": 0.543, "optical_mass_by_axis": {"across c": 0.55, "along c": 0.528}, "unscreened_plasma_energy_eV": 2.44, "states_at_the_fermi_level_per_eV_cm3": 3e+21}}, "band_at_the_fermi_surface": {"slope_over_the_undoped_band's": 0.98, "with_only_the_seven_nearest_put_down_to_the_array": 0.98, "with_the_array's_own_slowing": 0.97, "weight_kept_percent": 96, "on_the_dopant_percent": 1.3, "mostly_in_its_shell": "d", "on_the_replaced_atom_when_undoped_percent": 1.2}, "scattering_potential_for_electrons_eV_ang3": 29.0, "dopant's_own_levels": [{"shell": "d", "lies": "in the conduction band", "mean_eV": 4.62, "range_eV": [4.52, 4.72], "filled_percent": 0, "on_the_dopant_percent": 75}], "energies_looked_at_eV": [-1.2, 5.4]}, "LAK, a meta-GGA made for gaps and bonding": {"k_mesh": "4×4×4, shifted off Γ", "spin": "It was run without spin.", "outcome": "Each dopant gives 2 free electrons to the host's conduction band, or 2.4×10²¹ cm⁻³.", "undoped_gap_eV": 1.465, "gap_change_eV": -0.022, "conduction_edge": {"shift_eV": -0.023, "weight_kept_percent": 97, "on_the_dopant_percent": 1.1}, "valence_edge": {"shift_eV": -0.001, "weight_kept_percent": 82, "on_the_dopant_percent": 0.1}, "free_electrons": {"with_the_dopant": {"fermi_level_above_the_conduction_edge_eV": 1.599, "fermi_level_above_the_valence_edge_eV": 3.041, "absorption_edge's_rise_eV": 1.785, "optical_mass_in_electron_masses": 0.572, "unscreened_plasma_energy_eV": 2.38}, "undoped_in_a_uniform_background": {"gap_change_eV": -0.022, "fermi_level_above_the_conduction_edge_eV": 1.653, "absorption_edge's_rise_eV": 1.839, "optical_mass_in_electron_masses": 0.56, "unscreened_plasma_energy_eV": 2.41}, "undoped_with_rigid_bands": {"fermi_level_above_the_conduction_edge_eV": 1.645, "absorption_edge's_rise_eV": 1.853, "optical_mass_in_electron_masses": 0.561, "optical_mass_by_axis": {"across c": 0.567, "along c": 0.549}, "unscreened_plasma_energy_eV": 2.4, "states_at_the_fermi_level_per_eV_cm3": 3.1e+21}}, "band_at_the_fermi_surface": {"slope_over_the_undoped_band's": 0.98, "with_only_the_seven_nearest_put_down_to_the_array": 0.98, "with_the_array's_own_slowing": 0.97, "weight_kept_percent": 96, "on_the_dopant_percent": 1.3, "mostly_in_its_shell": "d", "on_the_replaced_atom_when_undoped_percent": 1.2}, "scattering_potential_for_electrons_eV_ang3": 20.0, "dopant's_own_levels": [{"shell": "d", "lies": "in the conduction band", "mean_eV": 4.24, "range_eV": [4.18, 4.35], "filled_percent": 0, "on_the_dopant_percent": 66}], "energies_looked_at_eV": [-1.2, 4.9]}, "agreement": "The methods agree on the number of free carriers. At the undoped lattice the gap narrows in HSE06, r²SCAN, TASK and LAK. Against the rigid bands', the optical mass changes by no more than 8% in HSE06, r²SCAN, TASK and LAK."}, "run_times": ["PBEsol relaxation of a doped cell in VASP, 6 runs (72 atoms): 418 to 1,419 s each on 16 vCPUs (AMD EPYC).", "r²SCAN relaxation of a doped cell in VASP, 8 runs (32 to 72 atoms): 889 to 10,599 s each on 32 vCPUs (AMD EPYC, Intel Xeon).", "PBEsol relaxation of a doped cell in VASP, 6 runs (32 atoms): 117 to 476 s each on 8 vCPUs (AMD EPYC, Intel Xeon).", "r²SCAN relaxation of a doped cell in VASP, 3 runs (32 atoms): 672 to 3,035 s each on 16 vCPUs (AMD EPYC, Intel Xeon).", "r²SCAN bands of the doped cell in VASP (72 atoms): 649 s on 32 vCPUs (Intel Xeon).", "r²SCAN stress of the doped cell in VASP (72 atoms): 1,814 s on 16 vCPUs (AMD EPYC).", "r²SCAN stress of the undoped cell in VASP (72 atoms): 1,327 s on 16 vCPUs (AMD EPYC).", "r²SCAN bands of the undoped cell in VASP (72 atoms): 650 s on 32 vCPUs (AMD EPYC).", "r²SCAN bands of the undoped cell with carriers in a uniform background in VASP (72 atoms): 1,123 s on 32 vCPUs (AMD EPYC).", "TASK bands of the doped cell in VASP (72 atoms): 1,361 s on 32 vCPUs (AMD EPYC).", "TASK bands of the undoped cell in VASP (72 atoms): 1,200 s on 32 vCPUs (AMD EPYC).", "TASK bands of the undoped cell with carriers in a uniform background in VASP (72 atoms): 1,132 s on 32 vCPUs (AMD EPYC).", "LAK bands of the doped cell in VASP (72 atoms): 861 s on 32 vCPUs (AMD EPYC).", "LAK bands of the undoped cell in VASP (72 atoms): 619 s on 32 vCPUs (AMD EPYC).", "LAK bands of the undoped cell with carriers in a uniform background in VASP (72 atoms): 574 s on 32 vCPUs (AMD EPYC).", "HSE06 bands of the doped cell in VASP (72 atoms): 3,980 s on 32 vCPUs (Intel Xeon).", "HSE06 bands of the undoped cell in VASP (72 atoms): 3,093 s on 32 vCPUs (AMD EPYC).", "HSE06 bands of the undoped cell with carriers in a uniform background in VASP (72 atoms): 3,571 s on 32 vCPUs (AMD EPYC)."]}